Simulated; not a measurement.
{"material": "Au₃In₂ with Cu on 4 of 12 Au sites", "family": "alloyed compounds of solder joints and wire bonds", "design": {"compound": "Au3In2", "pad_additive": "Cu", "pad_percent": 30, "solder_additive": "none", "solder_percent": 40}, "formula": "Au2CuIn2", "started_from": "a structure of the plain compound from a list of calculated crystals, which a learned potential may have relaxed", "space_group_of_that_start": "P-3m1", "method": "r²SCAN, at 0 K, with the cell and atoms relaxed and without spin–orbit coupling", "check_against_measurements": {"summary": "For plain compounds the change of volume passed its check against diffraction, where differences between two missed by 1.6 percentage points (root mean square, 106 crystals), or 2.1 for those of Fe and Co (19). So did an additive's effect on it in alloys without Fe or Co, missing by 0.8 in 10 series. The heat was compared with calorimetry on 52 crystals, and on 11 additions, whose effects it missed by 3.7 kJ for each mole of atoms, against a bar of 2.5, and the energy above rivals is unchecked.", "properties": {"change of volume": {"bar": "missed, with an error in an additive's effect of 1.01 percentage points in alloys with Fe or Co, the only ones that missed, against a bar of 1 and 1.7 for predicting no change", "least_change_taken_as_resolved": "2.2 percentage points"}, "heat of reaction": {"bar": "missed, with an error in a change of 11 kJ for each mole of atoms, against a bar of 8 and 27 for predicting no change", "least_change_taken_as_resolved": "11.1 kJ/mol of atoms"}}}, "warnings": "The compound is in the lowest of the ordered structures that were tried, which isn't always the one that is known, and it may form only when hot or under pressure. Most measured compounds of Cu, Ni, Fe and Co give out more heat than is calculated, so a positive heat needn't mean that one doesn't form. The rivals are the elements and a list of binary compounds, calculated in the same way, with no solid solutions or ternary compounds. Phonons aren't tested.", "volume_change_on_forming_from_the_solid_elements_percent": -0.86, "heat_of_formation_kJ_per_mole_of_atoms": -14.09, "energy_above_its_rivals_kJ_per_mole_of_atoms": 6.11, "rivals_lowest_mixture_by_shares_of_the_atoms": {"AuIn2": 0.6, "CuAu": 0.4}, "largest_move_of_an_atom_on_relaxing_angstrom": 0.32, "largest_strain_of_the_cells_shape_percent": 2.0, "passes_the_test_of_stability": false, "test_of_stability": "On relaxing, no atom moves by over 0.6 Å and the cell's shape strains by at most 12%. The crystal also lies at most 5 kJ for each mole of atoms above its rivals, or, if the compound without additives already lies above its own rivals, at most 5 kJ more than that.", "volume_cubic_angstrom_per_atom": 19.643, "density_g_per_cm3": 11.617, "structure_before_relaxing": {"cell_angstrom": [[5.5835, 0.0, 0.0], [0.0, 4.5027, 0.0], [0.0, 0.0, 7.7988]], "symbols": ["In", "In", "Au", "Au", "Cu", "In", "In", "Au", "Cu", "Au"], "fractional_positions": [[0.67709, 0.5, 0.16667], [0.32291, 0.5, 0.83333], [0.19107, 0.5, 0.16667], [0.80893, 0.5, 0.83333], [0.0, 0.0, 0.0], [0.67709, 0.0, 0.66667], [0.32291, 0.0, 0.33333], [0.19107, 0.0, 0.66667], [0.80893, 0.0, 0.33333], [0.0, 0.5, 0.5]]}, "structure_after_relaxing": {"cell_angstrom": [[5.5989, -0.0, 0.0357], [-0.0, 4.4159, -0.0], [0.0507, -0.0, 7.9451]], "symbols": ["In", "In", "Au", "Au", "Cu", "In", "In", "Au", "Cu", "Au"], "fractional_positions": [[0.65985, 0.5, 0.17682], [0.34113, 0.5, 0.84484], [0.15718, 0.5, 0.16826], [0.83157, 0.5, 0.84863], [0.0041, 0.0, 0.00224], [0.67471, 0.0, 0.6487], [0.35123, 0.0, 0.33304], [0.18056, 0.0, 0.66867], [0.8555, 0.0, 0.31379], [-0.05585, 0.5, 0.49513]]}, "additives_sites": "One ordered arrangement, the lowest that the learned potential PET-MAD found on relaxing candidates. It also gave the starting volume.", "unused_percentage": "Where the design's additive is \"none\", nothing is added, and the percentage beside it has no effect.", "run_times": ["search of arrangements with the learned potential PET-MAD (20 atoms): 72 s on 16 vCPUs (AMD EPYC).", "r²SCAN relaxation of the cell, 2 runs (10 atoms): 185 to 528 s each on 16 vCPUs (AMD EPYC).", "r²SCAN bands in the DFT code (10 atoms): 53 s on 16 vCPUs (Intel Xeon)."]}